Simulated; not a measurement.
{"formula": "RbMn4S8", "space_group": "R-3m", "property": "relaxed structure and formation energy", "method": {"name": "r²SCAN", "program": "dft", "known_error": "On magnetic metals in our tests, it missed measured formation enthalpies by 0.08 eV per atom and volumes by 2% on average. Its competing phases and elements may have used any of our builds. Put on one zero, their energies agreed within 0.13 meV per atom in nine of ten, but about one magnetic run in fifty ended in another state."}, "notes": ["A learned potential took the relaxation's first steps, and DFT finished it. No distortion of lower symmetry was looked for, except any that an order of spins or orbitals brings, so the crystal may be unstable against one.", "The hull is built from a list of measured and predicted phases of these elements, in the same method. Most of those were relaxed by a learned potential and then loosely by DFT, which in a few left the potential's cell as it was.", "In our tests the cohesive energies of 22 transition metals missed by 0.4 eV per atom on average, and a compound carries its elements' errors in proportion.", "The states at the Fermi level are averaged over about 0.1 eV.", "A label such as Mn1 counts that element's sites, in the structure's order.", "The formation energy is relative to bcc Rb, antiferromagnetic δ-Mn (lower in r²SCAN than its usual form) and orthorhombic S₈.", "Our list of phases has no other structure of this formula, so none was compared.", "Without a U, r²SCAN can turn an insulating sulfide or selenide with moments into a metal, as r²SCAN did GaV₄S₈ in our tests, though most such metals had no gap in HSE06 either.", "r²SCAN can give a metal moments that are too large, or that the real one lacks, and can choose the wrong order."], "caution": "Some of these results are doubtful; see the notes after them.", "values": {"formation_energy_eV_per_atom": -0.929, "energy_above_hull_meV_per_atom": 0, "cohesive_energy_eV_per_atom": 3.8, "band_gap_eV": 0.0, "states_at_fermi_level_per_eV_per_atom": 0.27, "unenhanced_sommerfeld_coefficient_mJ_per_K2_per_mol_of_atoms": 0.63, "density_g_per_cm3": 2.83, "volume_Å3_per_atom": 25.31, "magnetic_order": "ferrimagnetic", "kind_of_order_is_decided_in_this_method": false, "net_moment_μB_per_formula_unit": 5.14, "dimensions_of_bonding": 3, "is_polar": false, "nearest_neighbours_Å": {"Mn–S": 2.34, "Rb–S": 3.4}, "neighbours": {"Rb": "6 S at 3.40 Å", "Mn1": "6 S at 2.39 Å [MnS₆ octahedron]", "Mn2": "6 S (4 at 2.34 and 2 at 2.35 Å) [MnS₆ octahedron]", "S1": "3 Mn at 2.35 Å", "S2": "3 Mn (2 at 2.34 and 1 at 2.39 Å) and 1 Rb at 3.40 Å"}, "shortest_distances_of_other_pairs_Å": {"Mn–Mn": 3.4}, "lowest_mixture_of_other_formulas": [{"formula": "MnS2", "space_group": "P-3m1", "share_of_atoms": 0.676, "formation_energy_eV_per_atom": -0.782, "structure_is_by_analogy": true}, {"formula": "Rb2Mn3S4", "space_group": "Ibam", "share_of_atoms": 0.247, "formation_energy_eV_per_atom": -1.313, "structure_is_from": "the Materials Project"}, {"formula": "Rb2S5", "space_group": "P2_12_12_1", "share_of_atoms": 0.077, "formation_energy_eV_per_atom": -0.722, "structure_is_from": "the Materials Project"}], "energy_above_that_mixture_meV_per_atom": -21}, "structure": {"cell": {"a": 6.79, "c": 24.722}, "sites": [["Rb", "3a", 0, 0, 0], ["Mn", "3b", 0, 0, 0.5], ["Mn", "9d", 0.5, 0, 0.5], ["S", "6c", 0, 0, 0.2194], ["S", "18h", 0.1699, 0.8301, 0.5531]], "relaxed_in": "r²SCAN", "before_relaxation": {"source": "a calculated one from the Alexandria database", "space_group": "R-3m", "cell": {"a": 6.698, "c": 24.752}, "sites": [["Rb", "3a", 0, 0, 0], ["Mn", "3b", 0, 0, 0.5], ["Mn", "9d", 0.5, 0, 0.5], ["S", "6c", 0, 0, 0.22], ["S", "18h", 0.1662, 0.8338, 0.5531]]}}, "notes_on_the_results": {"notes": ["Through its 6 S, each Mn shares edges with 6 Mn. That count leaves out Rb.", "The relaxed crystal is itself among the listed phases, one from Alexandria.", "The magnetic order is undecided, since the lowest states are too close to rank with confidence."]}, "run_times": {"relaxation_and_ground_state": ["The learned potential PET-OMat, first guess at the structure, which DFT may not use (13 atoms): 8 s on 4 vCPUs (AMD EPYC).", "r²SCAN single point, 11 runs (spin-polarised): from 13 s (13 atoms, 36 k-points) to 99 s (26 atoms, 100 k-points, light settings) on 4 vCPUs, summing to 6.3 min.", "r²SCAN single point, 3 runs (spin-polarised): from 13 s (26 atoms, 98 k-points, light settings) to 19 s (26 atoms, 100 k-points, light settings) on 16 vCPUs (AMD EPYC), summing to 48 s.", "r²SCAN relaxation, 3 runs (spin-polarised): from 14 s (26 atoms, 100 k-points, 6 steps) to 17 s (13 atoms, 196 k-points, 9 steps) on 16 vCPUs, summing to 47 s.", "r²SCAN single point with band energies (13 atoms, 338 k-points, bands at 90 k-points, spin-polarised): 3 s on one H100 GPU.", "r²SCAN single point with band energies (13 atoms, 338 k-points, bands at 19 k-points, spin-polarised): 33 s on 4 vCPUs (AMD EPYC).", "Together these used 53 vCPU-minutes and 3 s of an H100."]}}